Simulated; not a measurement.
{"formula": "CaMgRhIn3", "space_group": "Pmma", "property": "core-level shift in X-ray photoemission", "of": {"line": "Rh 3d", "reference": "rhodium, in space group 225"}, "method": {"name": "r²SCAN without spin–orbit coupling, with a core electron lifted to the Fermi level on one atom in a supercell of 48 atoms, and the valence electrons relaxed (ΔSCF). Our own script subtracts the reference crystal's result", "program": "VASP 6.6.1", "known_error": "In our tests on 43 lines of metals it missed the measured shifts by 0.3 eV on average, and Pd's and Pt's in intermetallics were about 0.6 too high."}, "notes": ["A positive shift is a higher binding energy than the reference's. The initial-state part is from the level's depth in the ground state, and the screening part is positive where the hole is screened less well than in the reference. Satellites, vibrations and surfaces are left out.", "The level's depth is from the crystal's own cell, and the screening part from two runs of the supercell with the same settings, with the hole and without. There the hole's atom is a species of its own, and the others may have softer PAW files.", "The reference was calculated at its measured structure."], "values": {"binding_energy_from_the_fermi_level_eV": 306.49, "binding_energy_shift_eV": -0.71, "initial_state_part_eV": -1.13, "screening_part_eV": 0.42, "counted_from": "the Fermi level", "reference_counted_from": "the Fermi level"}, "structure": {"cell": {"a": 8.848, "b": 4.008, "c": 7.545}, "sites": [["Ca", "2e", 0.25, 0, 0.4039], ["Mg", "2a", 0, 0, 0], ["Rh", "2e", 0.25, 0, 0.8075], ["In", "2f", 0.25, 0.5, 0.0619], ["In", "4j", 0.0575, 0.5, 0.6917]], "relaxed_in": "r²SCAN", "starting_structure": "a guess, made by putting other elements into another crystal's structure, and relaxing or resizing it with learned potentials"}, "ground_state": {"method": "r²SCAN", "program": "our DFT code", "energy_above_hull_meV_per_atom": 5, "magnetic_order": "none"}, "run_times": {"this_property": ["VASP, r²SCAN ground state with its core levels, 2 runs: 19 s (1 atom, 25×25×25 k-mesh) and 5.7 min (12 atoms, 360 k-points) on 16 vCPUs (AMD EPYC).", "VASP, r²SCAN ΔSCF core-level binding energy from a ground state and a core-hole run, 2 runs: 7.0 min (27 atoms, 4×4×4 k-mesh) and 15 min (48 atoms, 3×3×3 k-mesh) on 16 vCPUs (AMD EPYC).", "Together these used 7.4 vCPU-hours.", "Its runs, timed or not, include those on its reference."]}}